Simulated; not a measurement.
{"formula": "Y3Ir2Ge4", "space_group": "C2/m", "property": "Mössbauer parameters", "of": {"nucleus": "193Ir"}, "method": {"name": "r²SCAN", "program": "dft", "known_error": "These runs use's own PAW data, which differ from the ground state's."}, "notes": ["Spin–orbit coupling is left out, which can move the gradients at and beside Ir. In our tests it moved some heavy elements' by next to nothing, and Bi's in Bi₂Se₃ by over half."], "values": {"sites": {"Ir": {"isomer_shift_mm_per_s": 0.13, "quadrupole_splitting_mm_per_s": 3.56, "Vzz_1e21_V_per_m2": 22.3, "asymmetry": 0.46, "Vzz_axis": "at 84° to its shortest bond (to Ge)"}}}, "structure": {"cell": {"a": 10.545, "b": 4.42, "c": 8.143, "beta": 108.72}, "sites": [["Y", "2a", 0, 0, 0], ["Y", "4i", 0.3204, 0, 0.3545], ["Ir", "4i", 0.4295, 0, 0.7471], ["Ge", "4i", 0.0468, 0, 0.3803], ["Ge", "4i", 0.3116, 0, 0.9726]], "relaxed_in": "r²SCAN", "starting_structure": "a calculated one from the Alexandria database"}, "ground_state": {"method": "r²SCAN", "program": "dft", "energy_above_hull_meV_per_atom": 78, "magnetic_order": "none"}, "notes_on_the_results": {"notes": ["The parameters are for atoms at rest. Velocities are for the γ ray of 73 keV. The splitting has the sign of eQVzz, for the ground level's tabulated quadrupole moment Q of +751 mb (Stone, IAEA, INDC(NDS)-0833, 2021).", "By Löwdin's projections in the DFT code, Ir's d orbitals hold 8.11 electrons, and dxy + dx²−y² − (dxz + dyz)/2 − dz² is −0.04, with z along the axis of Vzz. These counts move charge from anions to cations, so they compare only between sites with like neighbours, and to about 0.03 electron. A positive imbalance makes Vzz more positive, but uneven p orbitals, which aren't counted, often outweigh it.", "The isomer shift is against Ir metal, from the density at the nucleus by a straight line that is fitted to the measured shifts of 7 sites. So few sites make the known error itself unsure, and five of them are complex ions, which we calculated in salts of our own choice."]}, "run_times": {"this_property": ["r²SCAN single point with electric field gradients (9 atoms, 2,304 k-points): 54 s on 16 vCPUs (Intel Xeon).", "r²SCAN single point with electric field gradients on a coarser k-mesh as a check (9 atoms, 1,152 k-points): 2.5 min on 4 vCPUs (Intel Xeon).", "r²SCAN single point (9 atoms, 480 k-points): 21 s on 16 vCPUs (Intel Xeon).", "Together these used 30 vCPU-minutes."]}}